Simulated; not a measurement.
{"formula": "La3InSn3", "space_group": "C2/m", "property": "relaxed structure and formation energy", "method": {"name": "r²SCAN", "program": "dft", "known_error": "On alloys and other crystals with few anions or none in our tests, it missed measured formation enthalpies by 0.05 eV per atom and volumes by 1.5% on average. Its competing phases and elements may have used any of our builds. Put on one zero, their energies agreed within 0.13 meV per atom in nine of ten, but about one magnetic run in fifty ended in another state."}, "notes": ["A learned potential took the relaxation's first steps, and DFT finished it. No distortion of lower symmetry was looked for, except any that an order of spins or orbitals brings, so the crystal may be unstable against one.", "The values with spin–orbit coupling rest on a further run, with no atom moved. All the others leave it out.", "The hull is built from a list of measured and predicted phases of these elements, in the same method. Most of those were relaxed by a learned potential and then loosely by DFT, which in a few left the potential's cell as it was.", "The states at the Fermi level are averaged over about 0.1 eV.", "A label such as La1 counts that element's sites, in the structure's order.", "The formation energy is relative to double hcp La, tetragonal In and grey Sn.", "Our list of phases has no other structure of this formula, so none was compared.", "r²SCAN puts grey tin, the reference for Sn, about 0.1 eV per atom too far below white tin, the metal (against the real difference in Mehl et al., arXiv:2010.07168). So a metal's formation energy can be about 0.1 eV too high for each Sn atom, as our fit to measured intermetallics also finds, with a wide scatter. That changes its energy above the hull only where elemental Sn is a competing phase."], "structure": {"cell": {"a": 12.147, "b": 4.745, "c": 15.67, "beta": 107.25}, "sites": [["La", "4i", 0.013, 0, 0.3766], ["La", "4i", 0.1065, 0, 0.9232], ["La", "4i", 0.2303, 0, 0.2271], ["In", "4i", 0.2725, 0, 0.6217], ["Sn", "4i", 0.3667, 0, 0.4589], ["Sn", "4i", 0.3826, 0, 0.9238], ["Sn", "4i", 0.4971, 0, 0.777]], "relaxed_in": "r²SCAN", "before_relaxation": {"source": "a calculated one from the Alexandria database", "space_group": "C2/m", "cell": {"a": 12.12, "b": 4.757, "c": 15.647, "beta": 107.15}, "sites": [["La", "4i", 0.0145, 0, 0.3769], ["La", "4i", 0.1074, 0, 0.9233], ["La", "4i", 0.2284, 0, 0.2256], ["In", "4i", 0.2725, 0, 0.6235], ["Sn", "4i", 0.3667, 0, 0.4583], ["Sn", "4i", 0.384, 0, 0.9248], ["Sn", "4i", 0.4993, 0, 0.777]]}}, "values": {"formation_energy_eV_per_atom": -0.814, "energy_above_hull_meV_per_atom": 51, "cohesive_energy_eV_per_atom": 4.24, "band_gap_eV": 0.0, "states_at_fermi_level_per_eV_per_atom": 0.72, "unenhanced_sommerfeld_coefficient_mJ_per_K2_per_mol_of_atoms": 1.69, "density_g_per_cm3": 6.84, "volume_Å3_per_atom": 30.81, "magnetic_order": "none", "formation_energy_with_spin_orbit_eV_per_atom": -0.819, "band_gap_with_spin_orbit_eV": 0.0, "states_at_fermi_level_with_spin_orbit_per_eV_per_atom": 0.71, "dimensions_of_bonding": 3, "is_polar": false, "nearest_neighbours_Å": {"In–Sn": 2.97, "Sn–Sn": 3.02, "La–Sn": 3.29}, "neighbours": {"La1": "6 Sn (2 at 3.36, 2 at 3.44 and 2 at 3.49 Å), 3 In (1 at 3.48 and 2 at 3.52 Å) and 2 La at 3.97 and 4.02 Å [1 more Sn at 4.10 Å]", "La2": "7 Sn (2 at 3.29, 3 at 3.35 and 2 at 3.61 Å) and 2 La at 4.02 and 4.07 Å", "La3": "6 Sn at 3.33 to 3.63 Å, 2 In at 3.36 Å and 2 La at 4.02 and 4.07 Å", "In": "4 Sn (2 at 2.97, 1 at 3.07 and 1 at 3.09 Å) and 5 La (2 at 3.36, 1 at 3.48 and 2 at 3.52 Å)", "Sn1": "3 In (2 at 2.97 and 1 at 3.09 Å), 1 Sn at 3.11 Å and 5 La (2 at 3.44, 2 at 3.49 and 1 at 3.52 Å) [1 more La at 4.10 Å]", "Sn2": "2 Sn at 3.02 and 3.13 Å and 7 La (2 at 3.34, 3 at 3.35 and 2 at 3.61 Å)", "Sn3": "1 Sn at 3.02 Å, 1 In at 3.07 Å and 7 La at 3.29 to 3.63 Å"}, "lowest_mixture_of_other_formulas": [{"formula": "La3In2Sn3", "space_group": "Cmcm", "share_of_atoms": 0.571, "formation_energy_eV_per_atom": -0.826, "structure_is_from": "our own calculations"}, {"formula": "LaSn", "space_group": "Cmcm", "share_of_atoms": 0.429, "formation_energy_eV_per_atom": -0.919, "structure_is_from": "the Materials Project"}], "energy_above_that_mixture_meV_per_atom": 51}, "notes_on_the_results": {"notes": ["No lower state came from starting with parallel or opposed spins. The first, coarse run had moments, which died in the relaxation."]}, "run_times": {"relaxation_and_ground_state": ["The learned potential PET-MAD, first guess at the structure, which DFT may not use (14 atoms): 11 s on 4 vCPUs (AMD EPYC).", "r²SCAN single point (14 atoms, 25 k-points, spin-polarised): 42 s on 4 vCPUs (AMD EPYC).", "r²SCAN single point, 13 runs: from 8 s (14 atoms, 120 k-points, light settings) to 95 s (28 atoms, 60 k-points, spin-polarised, light settings) on 16 vCPUs, summing to 7.5 min.", "r²SCAN relaxation, 2 runs (14 atoms, 108 k-points, spin-polarised, 6 steps): 1.8 to 2.1 min each on 16 vCPUs (AMD EPYC).", "r²SCAN single point with band energies (14 atoms, 120 k-points, bands at 168 k-points): 41 s on 16 vCPUs (AMD EPYC).", "r²SCAN single point with density of states (14 atoms, 54 k-points, 432-point k-mesh for the density of states): 30 s on 16 vCPUs (AMD EPYC).", "r²SCAN+SOC single point with density of states (14 atoms, 54 k-points, 432-point k-mesh for the density of states): 77 s on 16 vCPUs (AMD EPYC).", "Together these used 3.8 vCPU-hours."]}}